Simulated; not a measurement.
{"material": "amorphous SiO₂/largely crystalline HfO₂ with an oxide layer of 50% Ac and 50% Zr", "family": "dipole layers between amorphous silica and largely crystalline hafnia", "design": {"dopant": "Zr", "codopant": "Ac", "share": 50}, "added_cations_1e14_per_cm2": {"Ac": 3.63, "Zr": 3.63}, "method": "Learned potentials made this structure. NEP89 quenched the two films, and PET-MAD relaxed them, and then, with every mass set to 25 u, melted the middle of the stack at 5000 K, held it at 3200 K for 4.5 ps, cooled it to 1400 K in 9 ps and then to 100 K, and relaxed it. r²SCAN at 500 eV (PAW, Γ point, dipole correction) then relaxed it for up to 12 steps, towards 0.12 eV/Å. Atoms tagged 0 stayed where the potentials put them, and those tagged 2 moved as one body. The undoped stacks' and crystalline oxides' values were calculated beforehand in the DFT code, with the same PAW files. A threshold shift is the vacuum step of a blank, which is the same stack with a layer of HfO₂, less this stack's.", "check_against_measurements": "This method missed its check: for six elements, differences between mean shifts were 0.32 V off, where 0.25 was allowed and predicting no change gives 0.44. That supports a large change's direction, and not its size. The other quantities are unchecked. No measured shift was compared for Ac. No measured shift was compared for Zr.", "limits": "There is no silicon channel, gate metal or fixed charge, and the layer was put at the interface by hand. The potentials have no explicit long-range electrostatics. PET-MAD's energies favour large dipoles more than r²SCAN's do, so it probably exaggerates differences between layers. The slab's free faces can set its gap. The melt's height is fixed by an assumed volume for each oxide, which the added thickness mostly repeats.", "note": "This is one small glass. Its step scatters from glass to glass by 0.6 to 1.2 V, depending on the layer, so only the mean of many is a prediction. A state's shares are as the DFT code divides it among the atoms, and another division would give other shares.", "zero_of_the_shifts": "The blank only adds HfO₂ to HfO₂, which should shift nothing, yet its vacuum step lies 0.26 ± 0.05 V from that of the stack with no layer, for an unknown cause. So the zero of these shifts is unsure by about that much, and those from the blank were mostly more negative than the measured ones.", "threshold_shift_of_all_cells_V": {"mean": -0.488, "standard_error": 0.071, "cells": 126, "mean_from_the_stack_with_no_layer": -0.225}, "r2SCAN": {"vacuum_step_hafnia_less_silica_eV": -1.307, "slab_gap_eV": 4.357, "highest_filled_state_shares": {"O": 0.96, "Si": 0.0, "Hf": 0.04, "Zr": 0.0, "Ac": 0.0}, "lowest_empty_state_shares": {"O": 0.42, "Si": 0.01, "Hf": 0.25, "Zr": 0.27, "Ac": 0.04}, "threshold_shift_V": 0.077, "largest_force_left_eV_per_angstrom": 0.102, "dopants": {"Ac": {"effective_coordination_number": 5.64, "oxygen_bond_angstrom": 2.575, "share_of_its_oxygens_on_Si": 0.48, "share_of_its_oxygens_on_Hf": 0.61}, "Zr": {"effective_coordination_number": 4.83, "oxygen_bond_angstrom": 2.036, "share_of_its_oxygens_on_Si": 0.5, "share_of_its_oxygens_on_Hf": 0.5}}, "Si_O_Si_bridges": 40, "oxygens_on_one_Si": 16, "O_O_bonds": 0}, "structure_from_the_learned_potentials": {"cell_angstrom": [10.5, 10.5, 29.0], "elements": "O Si O O Si Si O O O O O Si O Si O Si O O Si O O O O Si Si O Si O Si O Si O O O Si Si O O Si O O O Si O Si O Si Si Si O O O Si Si O O O Si O O O O O O O Si O O O O O O O O O Hf Hf O O O O O O O O Hf O O O O O O O Hf O O O O O O Hf Hf O O O O Hf O Hf Hf O O O Hf Hf O O O O Hf O O O Hf O Hf O O O Hf Hf Hf O Hf O Hf O Hf Hf Hf Hf O O Hf Zr Zr Ac Ac O O O O O Ac O O O Zr O O O O Ac O O Zr", "tags": "1000001100100110001011011011110010101011100100010011000011100010000010102122111222221221122212122111122111111221111212211121222222222211112211111111111111111111111111", "positions_angstrom": [[8.312, 9.453, 9.556], [5.124, 1.172, 6.147], [5.323, 3.706, 8.485], [8.865, 1.651, 5.85], [7.66, 2.62, 6.369], [10.136, 1.412, 6.82], [1.411, 0.765, 12.275], [3.904, 0.388, 10.332], [8.237, 4.099, 6.117], [4.528, 6.225, 8.491], [2.03, 7.993, 12.927], [8.641, 9.618, 7.977], [7.549, 8.554, 5.126], [5.01, 1.1, 14.087], [2.659, 3.351, 12.245], [0.167, 6.698, 8.511], [8.772, 8.165, 7.275], [3.753, 8.69, 8.952], [2.915, 10.022, 9.352], [9.89, 0.076, 7.699], [8.906, 3.444, 10.14], [5.068, 1.446, 12.496], [0.75, 8.021, 7.715], [0.514, 0.078, 11.108], [2.825, 6.53, 12.758], [2.434, 0.303, 8.011], [7.171, 8.848, 10.506], [7.695, 7.823, 11.641], [2.175, 4.239, 10.983], [3.36, 4.413, 9.917], [5.025, 7.752, 8.536], [9.002, 6.321, 5.307], [6.132, 1.805, 10.194], [10.246, 2.674, 7.849], [9.675, 4.158, 14.098], [6.013, 2.256, 8.682], [8.594, 3.6, 15.191], [3.163, 4.462, 7.088], [10.228, 2.723, 9.535], [10.27, 7.031, 10.009], [6.262, 9.95, 11.261], [3.552, 1.296, 5.767], [1.809, 5.321, 6.786], [2.867, 5.911, 14.229], [9.44, 5.14, 6.335], [1.423, 5.681, 8.339], [2.34, 0.419, 6.401], [8.228, 3.647, 11.61], [8.935, 7.883, 5.667], [7.305, 10.165, 7.253], [9.944, 9.714, 11.962], [8.099, 2.291, 12.427], [4.047, 4.688, 8.48], [1.264, 8.144, 6.166], [5.156, 1.198, 7.785], [0.493, 4.634, 6.065], [6.157, 7.826, 9.708], [5.295, 0.751, 11.078], [10.35, 1.224, 10.159], [9.471, 5.82, 7.813], [0.996, 1.225, 5.996], [10.416, 8.448, 5.262], [0.21, 2.899, 13.886], [2.024, 6.709, 5.919], [6.22, 2.295, 5.657], [6.49, 9.203, 6.204], [7.465, 2.416, 7.973], [5.609, 8.139, 7.06], [1.568, 9.695, 10.209], [2.268, 9.375, 5.879], [0.949, 3.577, 10.181], [5.518, 10.246, 5.47], [4.54, 4.921, 23.824], [10.062, 5.548, 14.855], [7.024, 10.17, 22.057], [8.499, 3.17, 23.444], [9.946, 6.845, 19.652], [2.417, 6.607, 18.277], [6.122, 8.57, 20.3], [1.774, 3.167, 22.058], [4.542, 8.419, 23.821], [7.021, 3.171, 22.061], [9.746, 3.178, 21.856], [4.542, 1.42, 23.821], [10.45, 3.255, 17.851], [5.909, 4.921, 22.351], [4.499, 10.172, 21.864], [1.278, 10.314, 17.798], [2.184, 2.222, 15.639], [1.774, 6.667, 22.06], [2.1, 1.415, 23.871], [9.794, 1.422, 23.81], [0.324, 5.03, 20.173], [0.661, 4.917, 22.343], [8.045, 6.468, 19.63], [7.354, 8.421, 23.872], [2.099, 4.914, 23.873], [2.071, 4.723, 16.491], [3.373, 0.93, 19.683], [5.845, 1.475, 20.178], [0.878, 1.655, 17.021], [0.664, 8.416, 22.341], [4.496, 6.672, 21.866], [5.304, 6.836, 18.555], [3.396, 8.79, 19.719], [10.316, 5.949, 17.827], [1.483, 4.649, 18.478], [3.09, 4.744, 19.84], [7.135, 7.941, 18.655], [0.664, 1.416, 22.34], [7.355, 1.419, 23.871], [3.855, 8.282, 15.442], [5.688, 4.589, 20.058], [1.708, 10.188, 19.74], [4.16, 2.926, 19.753], [2.1, 8.418, 23.872], [6.022, 9.552, 17.924], [7.023, 6.67, 22.062], [1.777, 10.167, 22.055], [8.942, 5.116, 16.634], [6.286, 0.216, 14.519], [7.849, 4.023, 17.97], [9.792, 4.922, 23.817], [2.299, 9.223, 14.523], [9.794, 8.418, 23.812], [8.5, 6.668, 23.445], [4.494, 3.175, 21.866], [9.747, 6.671, 21.856], [7.352, 4.92, 23.874], [3.245, 3.166, 23.45], [8.5, 10.168, 23.442], [5.911, 1.419, 22.35], [9.75, 10.17, 21.856], [3.246, 10.166, 23.447], [0.641, 8.44, 20.206], [6.073, 4.957, 18.112], [9.083, 8.5, 18.174], [3.772, 6.767, 19.788], [3.246, 6.666, 23.45], [5.912, 8.42, 22.349], [5.026, 10.158, 19.616], [6.567, 6.63, 13.839], [8.772, 9.0, 15.179], [10.145, 9.277, 16.574], [6.209, 6.35, 12.025], [3.733, 3.423, 16.418], [8.873, 2.599, 19.647], [10.083, 7.275, 12.237], [7.382, 6.445, 16.952], [2.548, 2.835, 18.17], [4.724, 2.476, 14.891], [3.539, 0.317, 14.142], [0.822, 0.002, 14.979], [6.34, 8.378, 15.382], [9.585, 0.78, 16.678], [6.923, 4.607, 11.443], [1.254, 8.041, 15.882], [2.05, 2.041, 13.575], [4.243, 6.671, 12.016], [1.805, 5.696, 11.726], [9.229, 4.639, 12.57], [0.518, 1.279, 20.161], [8.852, 0.8, 14.041], [5.101, 3.127, 17.942], [4.624, 5.286, 16.546], [2.834, 6.576, 16.185]]}, "structure_after_r2SCAN": {"cell_angstrom": [10.5, 10.5, 29.0], "elements": "O Si O O Si Si O O O O O Si O Si O Si O O Si O O O O Si Si O Si O Si O Si O O O Si Si O O Si O O O Si O Si O Si Si Si O O O Si Si O O O Si O O O O O O O Si O O O O O O O O O Hf Hf O O O O O O O O Hf O O O O O O O Hf O O O O O O Hf Hf O O O O Hf O Hf Hf O O O Hf Hf O O O O Hf O O O Hf O Hf O O O Hf Hf Hf O Hf O Hf O Hf Hf Hf Hf O O Hf Zr Zr Ac Ac O O O O O Ac O O O Zr O O O O Ac O O Zr", "tags": "1000001100100110001011011011110010101011100100010011000011100010000010102122111222221221122212122111122111111221111212211121222222222211112211111111111111111111111111", "positions_angstrom": [[8.32, 9.475, 9.555], [5.124, 1.172, 6.147], [5.323, 3.706, 8.485], [8.865, 1.651, 5.85], [7.66, 2.62, 6.369], [10.136, 1.412, 6.82], [1.612, 0.444, 12.38], [3.871, 0.406, 10.286], [8.237, 4.099, 6.117], [4.528, 6.225, 8.491], [2.091, 7.987, 12.886], [8.641, 9.618, 7.977], [7.549, 8.554, 5.126], [5.155, 1.023, 14.022], [2.741, 3.309, 12.107], [0.167, 6.698, 8.511], [8.772, 8.165, 7.275], [3.753, 8.69, 8.952], [2.9, 10.001, 9.34], [9.89, 0.076, 7.699], [8.881, 3.296, 10.097], [5.008, 1.371, 12.438], [0.75, 8.021, 7.715], [0.605, -0.001, 11.159], [2.907, 6.556, 12.666], [2.434, 0.303, 8.011], [7.188, 8.815, 10.483], [7.711, 7.785, 11.608], [2.168, 4.258, 10.938], [3.35, 4.411, 9.884], [5.025, 7.752, 8.536], [9.002, 6.321, 5.307], [6.144, 1.764, 10.176], [10.246, 2.674, 7.849], [9.808, 4.019, 13.889], [6.013, 2.256, 8.682], [8.886, 3.335, 15.054], [3.163, 4.462, 7.088], [10.268, 2.691, 9.542], [10.257, 7.037, 10.0], [6.212, 9.889, 11.19], [3.552, 1.296, 5.767], [1.809, 5.321, 6.786], [3.057, 5.866, 14.097], [9.44, 5.14, 6.335], [1.423, 5.681, 8.339], [2.34, 0.419, 6.401], [8.168, 3.553, 11.536], [8.935, 7.883, 5.667], [7.305, 10.165, 7.253], [9.95, 9.722, 11.982], [8.014, 2.223, 12.389], [4.047, 4.688, 8.48], [1.264, 8.144, 6.166], [5.156, 1.198, 7.785], [0.493, 4.634, 6.065], [6.202, 7.8, 9.651], [5.277, 0.705, 11.019], [10.559, 1.246, 10.249], [9.471, 5.82, 7.813], [0.996, 1.225, 5.996], [10.416, 8.448, 5.262], [0.333, 2.8, 13.509], [2.024, 6.709, 5.919], [6.22, 2.295, 5.657], [6.49, 9.203, 6.204], [7.465, 2.416, 7.973], [5.609, 8.139, 7.06], [1.568, 9.613, 10.179], [2.268, 9.375, 5.879], [0.899, 3.675, 10.155], [5.518, 10.246, 5.47], [5.033, 4.758, 23.579], [10.259, 5.377, 14.658], [7.518, 10.007, 21.812], [8.993, 3.008, 23.198], [10.37, 6.717, 19.464], [2.754, 6.515, 18.132], [6.649, 8.467, 20.072], [2.268, 3.004, 21.813], [5.036, 8.256, 23.576], [7.515, 3.008, 21.816], [10.24, 3.016, 21.611], [5.036, 1.257, 23.576], [10.786, 3.217, 17.56], [6.403, 4.758, 22.106], [4.993, 10.009, 21.619], [1.817, 10.15, 17.581], [2.385, 2.334, 15.406], [2.268, 6.504, 21.815], [2.593, 1.252, 23.626], [10.288, 1.259, 23.565], [0.828, 4.948, 19.984], [1.154, 4.755, 22.098], [8.473, 6.262, 19.441], [7.847, 8.258, 23.627], [2.592, 4.752, 23.628], [2.363, 4.689, 16.32], [3.882, 0.79, 19.426], [6.387, 1.289, 19.911], [1.304, 1.526, 16.904], [1.158, 8.253, 22.096], [4.989, 6.51, 21.62], [5.705, 6.66, 18.449], [3.891, 8.645, 19.523], [10.714, 5.842, 17.644], [1.846, 4.512, 18.293], [3.531, 4.566, 19.584], [7.575, 7.712, 18.464], [1.158, 1.254, 22.095], [7.848, 1.256, 23.626], [3.969, 8.27, 15.258], [6.135, 4.379, 19.832], [2.217, 10.016, 19.503], [4.601, 2.783, 19.52], [2.593, 8.255, 23.626], [6.434, 9.325, 17.661], [7.517, 6.507, 21.816], [2.27, 10.005, 21.81], [9.381, 4.823, 16.558], [6.414, 0.088, 14.365], [8.182, 3.764, 17.79], [10.286, 4.76, 23.572], [2.396, 9.26, 14.448], [10.288, 8.256, 23.567], [8.994, 6.506, 23.2], [4.988, 3.013, 21.621], [10.241, 6.508, 21.611], [7.846, 4.757, 23.629], [3.738, 3.003, 23.205], [8.994, 10.006, 23.196], [6.405, 1.257, 22.104], [10.244, 10.008, 21.611], [3.74, 10.003, 23.202], [1.148, 8.284, 19.983], [6.456, 4.8, 17.89], [9.506, 8.36, 18.178], [4.134, 6.61, 19.599], [3.74, 6.503, 23.205], [6.406, 8.258, 22.104], [5.508, 9.999, 19.358], [6.672, 6.445, 13.695], [8.943, 9.056, 15.256], [10.381, 9.265, 16.583], [6.239, 6.265, 11.899], [4.042, 3.434, 16.196], [9.197, 2.108, 19.293], [10.103, 7.2, 12.263], [7.794, 6.222, 16.801], [2.873, 2.671, 17.927], [5.069, 2.442, 14.777], [3.674, 0.318, 14.225], [0.953, 0.122, 15.129], [6.484, 8.225, 15.272], [9.903, 0.69, 17.191], [6.873, 4.5, 11.291], [1.396, 8.012, 15.752], [2.191, 1.997, 13.43], [4.295, 6.738, 11.874], [1.839, 5.697, 11.701], [9.182, 4.562, 12.456], [1.038, 1.114, 19.901], [8.904, 0.828, 14.023], [5.429, 3.022, 17.682], [4.908, 5.27, 16.373], [2.989, 6.57, 16.037]]}, "run_times": ["melt and quench of 2 cells with the learned potential PET-MAD, 64 runs (166 atoms): 3,029 to 5,940 s each on 4 vCPUs (AMD EPYC, Intel Xeon).", "r²SCAN relaxation, 128 runs (166 atoms): 300 to 3,095 s each on 16 vCPUs (AMD EPYC, Intel Xeon).", "HSE06 single point, 4 runs (166 atoms): 790 to 1,558 s each on 16 vCPUs (AMD EPYC, Intel Xeon)."]}